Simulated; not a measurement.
{"formula": "K3CeHo2S6", "space_group": "C2/m", "property": "relaxed structure and formation energy", "method": {"name": "r²SCAN+rVV10", "program": "our DFT code", "known_error": "On compounds with a large volume per atom in our tests, it missed measured formation enthalpies by 0.06 eV per atom and volumes by 1.7% on average. Its competing phases and elements may have used any of our builds. Put on one zero, their energies agreed within 0.13 meV per atom in nine of ten, but about one magnetic run in fifty ended in another state."}, "notes": ["A learned potential took the relaxation's first steps, and DFT finished it. No distortion of lower symmetry was looked for, except any that an order of spins or orbitals brings, so the crystal may be unstable against one.", "The hull is built from a list of measured and predicted phases of these elements, in the same method. Most of those were relaxed by a learned potential and then loosely by DFT, which in a few left the potential's cell as it was.", "A label such as K1 counts that element's sites, in the structure's order.", "The formation energy is relative to bcc K, fcc Ce, hcp Ho (taken without spin, though weak 5d moments would lower that metal by about 20 meV per atom in r²SCAN with 4f frozen) and orthorhombic S₈.", "Our list of phases has no other structure of this formula, so none was compared.", "Ho is calculated as trivalent, with its 4f electrons held in the core, so their moment and levels are left out. Its PAW file is pslibrary's, regenerated with an added f projector that was set by agreement with VASP.", "Holding 4f in the core leaves false steps in formation energy from one lanthanide to the next. The energy above the hull mostly cancels these steps. r²SCAN leaves the 4f electron of trivalent Ce at the Fermi level, which can make an insulator a metal. A partly filled 4f shell has several states in r²SCAN, and a calculation can end in one that is up to 0.1 eV per atom above the lowest. A frozen 4f shell overstates the lanthanides' contraction. In our r²SCAN tests against measured cells, insulators' volumes were typically 2% too large with Pr or Nd and 1 to 2% too small with Dy to Tm, against 0.5% too large with Y, La or Lu.", "Beside the open 4f shell of trivalent Ce, Eu or Yb, the gap in r²SCAN+rVV10 usually opens at the 4f levels, and was 4 to 8 times too narrow in our tests on five oxides.", "r²SCAN+rVV10 can choose the wrong magnetic order, or give one to a crystal that really has none.", "The moment on Ce is the spin alone, without the orbital moment, which opposes the spin and is usually larger."], "caution": "Some of these results are doubtful; see the notes after them.", "values": {"formation_energy_eV_per_atom": -2.181, "energy_above_hull_meV_per_atom": 6, "band_gap_eV": 0.76, "gap_is_direct": true, "least_direct_gap_eV": 0.76, "density_g_per_cm3": 4.14, "volume_Å3_per_atom": 26.06, "magnetic_order_without_the_4f_moments_of_Ho": "ferromagnetic", "kind_of_order_is_decided_in_this_method": false, "net_moment_without_the_4f_moments_of_Ho_μB_per_formula_unit": 1.0, "dimensions_of_bonding": 3, "is_polar": false, "nearest_neighbours_Å": {"Ho–S": 2.75, "Ce–S": 2.85, "K–S": 3.12}, "neighbours": {"K1": "6 S (2 at 3.12 and 4 at 3.21 Å) [KS₆ octahedron, angles 78 to 102°]", "K2": "6 S (2 at 3.13, 2 at 3.20 and 2 at 3.21 Å) [KS₆ octahedron, angles 78 to 102°]", "Ce": "6 S at 2.85 Å [CeS₆ octahedron, angles 85 to 95°]", "Ho": "6 S at 2.75 Å [HoS₆ octahedron, angles 84 to 93°]", "S1": "2 Ho at 2.75 Å, 1 Ce at 2.85 Å and 3 K (1 at 3.12 and 2 at 3.20 Å)", "S2": "2 Ho at 2.75 Å, 1 Ce at 2.85 Å and 3 K (1 at 3.13 and 2 at 3.21 Å)"}, "lowest_mixture_of_other_formulas": [{"formula": "KHoS2", "space_group": "R-3m", "share_of_atoms": 0.667, "formation_energy_eV_per_atom": -2.208, "structure_is_from": "the Materials Project"}, {"formula": "KCeS2", "space_group": "R-3m", "share_of_atoms": 0.333, "formation_energy_eV_per_atom": -2.144, "structure_is_from": "the Materials Project"}], "energy_above_that_mixture_meV_per_atom": 6}, "structure": {"cell": {"a": 7.051, "b": 12.214, "c": 7.634, "beta": 107.96}, "sites": [["K", "2a", 0, 0, 0], ["K", "4g", 0, 0.3351, 0], ["Ce", "2d", 0, 0.5, 0.5], ["Ho", "4h", 0, 0.1669, 0.5], ["S", "4i", 0.2238, 0, 0.705], ["S", "8j", 0.2408, 0.3278, 0.7054]], "relaxed_in": "r²SCAN+rVV10", "before_relaxation": {"source": "a calculated one from the Alexandria database", "space_group": "C2/m", "cell": {"a": 7.1, "b": 12.299, "c": 7.735, "beta": 107.83}, "sites": [["K", "2a", 0, 0, 0], ["K", "4g", 0, 0.3341, 0], ["Ce", "2d", 0, 0.5, 0.5], ["Ho", "4h", 0, 0.1668, 0.5], ["S", "4i", 0.2247, 0, 0.7024], ["S", "8j", 0.2388, 0.3286, 0.7023]]}}, "notes_on_the_results": {"notes": ["Through its 6 S, Ce shares edges with 6 Ho. Through its 6 S, Ho shares edges with 3 Ce and 3 Ho. That count leaves out K.", "The magnetic order is undecided, since the lowest states are too close to rank with confidence.", "The band gap is direct, at the zone-boundary point k = (0, 1, 0). Both edges of the gap belong to the majority spin. The valence bands are as high at Γ, to within 0.01 eV. Here k is in the reciprocal axes of the conventional cell."]}, "run_times": {"relaxation_and_ground_state": ["The learned potential PET-OMat, first guess at the structure, which DFT may not use (12 atoms): 8 s on 4 vCPUs (AMD EPYC).", "Our DFT code, r²SCAN+rVV10 single point, 2 runs (12 atoms): 15 s (4×4×4 k-mesh, light settings) and 29 s (40 k-points, spin-polarised) on 4 vCPUs (Intel Xeon).", "Our DFT code, r²SCAN+rVV10 single point, 8 runs (spin-polarised): from 10 s (12 atoms, 4×4×4 k-mesh, light settings) to 2.0 min (24 atoms, 90 k-points) on 16 vCPUs (Intel Xeon), summing to 6.0 min.", "Our DFT code, r²SCAN+rVV10 relaxation (12 atoms, 4×4×4 k-mesh, spin-polarised, 5 steps): 23 s on 16 vCPUs (Intel Xeon).", "Our DFT code, r²SCAN+rVV10 single point, 2 runs (24 atoms, 32 k-points, spin-polarised, light settings): 24 to 29 s each on 16 vCPUs (Intel Xeon).", "Our DFT code, r²SCAN+rVV10 single point with band energies, 3 runs (12 atoms, 180 k-points, spin-polarised): from 29 s (bands at 17 k-points) to 53 s (bands at 36 k-points) on 16 vCPUs (Intel Xeon), summing to 1.9 min.", "Together these used 2.5 vCPU-hours."]}}